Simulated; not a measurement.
{"formula": "VAl2", "space_group": "I4_1/amd", "property": "electric field gradients and quadrupole couplings", "method": {"name": "r²SCAN", "program": "dft", "known_error": "In our tests on 74 crystals, 83 quadrupole couplings of various elements lay typically 10% from the measured ones, and within 25% four times in five, though small ones can be far off."}, "notes": ["The gradients are for atoms at rest. Vzz is the tensor's principal value of largest size. A coupling is the size of eQVzz/h, for the isotope's tabulated quadrupole moment Q (Stone, IAEA, INDC(NDS)-0833, 2021). A site's number counts its element's sites in the structure's order."], "caution": "Some of these results are doubtful; see the notes after them.", "structure": {"origin_choice": 2, "cell": {"a": 3.819, "c": 23.65}, "sites": [["V", "8e", 0, 0.25, 0.2983], ["Al", "8e", 0, 0.25, 0.1243], ["Al", "8e", 0, 0.25, 0.7875]], "relaxed_in": "r²SCAN", "starting_structure": "a calculated one from the Alexandria database"}, "values": {"sites": {"V": {"Vzz_1e21_V_per_m2": -1.64, "asymmetry": 0.49, "isotope": "51V", "quadrupole_coupling_size_MHz": 2.07, "highest_NQR_line_MHz": 0.432}, "Al1": {"Vzz_1e21_V_per_m2": 2.74, "asymmetry": 0.35, "Vzz_axis": "at right angles to c", "isotope": "27Al", "quadrupole_coupling_size_MHz": 9.72, "highest_NQR_line_MHz": 2.85}, "Al2": {"Vzz_1e21_V_per_m2": 1.25, "asymmetry": 0.58, "Vzz_axis": "along c", "isotope": "27Al", "quadrupole_coupling_size_MHz": 4.43, "highest_NQR_line_MHz": 1.26}}}, "ground_state": {"method": "r²SCAN", "program": "dft", "energy_above_hull_meV_per_atom": 92, "magnetic_order": "none"}, "notes_on_the_results": {"notes": ["By Löwdin's projections, Al1's p orbital along the axis of Vzz holds 0.65 electrons, and the two across it 0.82 each on average; Al2's p orbital along the axis of Vzz holds 0.72 electrons, and the two across it 0.82 each on average. These counts move charge from anions to cations, so they compare only between sites with like neighbours, and to about 0.03 electron. In our tests an imbalance of under 0.2 electron followed the gradient poorly.", "At V, a coarser mesh of k-points may change the gradient by up to a quarter, or by 0.04 × 10²¹ V/m² where it is small."]}, "run_times": {"this_property": ["r²SCAN single point with electric field gradients (12 atoms, 1,152 k-points): 5 s on 16 vCPUs (AMD EPYC).", "r²SCAN single point with electric field gradients (12 atoms, 675 k-points): 11 s on 4 vCPUs (AMD EPYC).", "r²SCAN single point (12 atoms, 800 k-points): 17 s on 4 vCPUs (AMD EPYC).", "Together these used 3.2 vCPU-minutes."]}}